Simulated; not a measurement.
{"material": "amorphous Ca₄₀Al₃₇Si₂₃ oxide", "nominal_atomic_percent": {"Al": 15.32, "Ca": 16.56, "O": 58.59, "Si": 9.52}, "how_its_cells_were_made": "The learned potential PET-MAD-S 1.6 cooled 6 melts of about 102 atoms (starting temperature 3600 to 3900 K) at 80 to 86 K/ps, with its pressure corrected to DFT's, to 45% of their starting temperature, and then to 300 K in a few ps. VASP, in r²SCAN+rVV10 without spin, then relaxed each glass's atoms and volume at 0 K. Springs kept the hot anions from pairing. So fast a quench leaves more disorder than a real glass has, and the composition may really crystallise or unmix.", "cell": "Number 2 of 6. One cell's values scatter about the glass's.", "atoms_in_the_cell": {"Al": 16, "Ca": 17, "O": 61, "Si": 10}, "structure": {"method": "A learned potential's quench, last relaxed in r²SCAN+rVV10 by our DFT code.", "cubic_cell_side_angstrom": 10.979, "positions_angstrom": {"Al": [[9.46, 0.71, 8.92], [5.75, 4.83, 9.13], [8.13, 6.46, 8.14], [1.16, 4.61, 9.41], [9.31, 5.67, 10.41], [3.1, 8.4, 3.52], [8.84, 3.07, 9.65], [1.1, 7.73, 5.42], [0.34, 4.78, 6.29], [5.71, 7.5, 10.29], [1.86, 4.71, 3.07], [6.62, 9.97, 0.96], [8.37, 5.34, 5.13], [5.27, 1.61, 1.84], [2.86, 3.54, 0.79], [4.47, 5.59, 2.31]], "Ca": [[5.74, 7.49, 6.76], [3.1, 5.28, 5.83], [5.82, 1.86, 9.92], [5.67, 3.26, 4.15], [0.17, 2.18, 0.54], [3.94, 10.12, 8.49], [0.11, 9.99, 2.83], [1.37, 1.76, 8.05], [1.35, 7.03, 0.69], [0.31, 7.99, 8.32], [8.71, 8.56, 4.97], [5.58, 10.72, 5.37], [9.16, 9.0, 10.81], [9.75, 3.09, 3.96], [2.59, 2.26, 4.42], [7.9, 3.07, 6.77], [3.26, 10.62, 1.9]], "O": [[1.74, 3.12, 2.2], [3.7, 6.78, 7.36], [8.19, 5.57, 0.77], [6.97, 1.88, 2.22], [8.05, 10.52, 6.32], [4.83, 7.11, 3.13], [6.45, 6.49, 8.94], [4.07, 7.87, 9.69], [2.47, 8.48, 1.92], [0.43, 5.75, 2.66], [6.85, 8.96, 2.37], [9.3, 7.11, 9.39], [3.65, 10.11, 6.28], [2.57, 7.21, 4.67], [6.02, 1.84, 6.06], [8.43, 10.18, 8.95], [8.73, 2.58, 0.36], [10.38, 2.36, 9.2], [7.48, 5.85, 6.56], [7.67, 3.92, 4.5], [3.63, 4.67, 3.68], [1.97, 10.87, 9.37], [6.46, 8.38, 4.86], [8.96, 6.42, 3.85], [10.89, 5.04, 10.6], [4.09, 5.18, 9.42], [4.55, 9.5, 3.54], [9.69, 4.51, 5.93], [7.94, 1.81, 8.81], [5.82, 3.58, 7.93], [0.6, 8.81, 10.4], [8.2, 8.13, 7.28], [10.05, 10.35, 4.78], [6.04, 9.58, 7.66], [1.23, 4.23, 4.79], [5.59, 6.33, 0.62], [5.95, 4.56, 2.22], [2.94, 5.27, 1.37], [1.68, 0.87, 5.92], [10.4, 0.08, 10.32], [10.9, 7.95, 4.14], [0.54, 6.52, 6.52], [9.73, 1.43, 2.39], [10.1, 7.85, 1.73], [1.28, 0.04, 1.01], [1.82, 6.36, 9.32], [2.08, 9.94, 4.11], [9.29, 1.79, 5.6], [10.33, 0.25, 7.43], [1.13, 4.13, 7.71], [1.23, 9.14, 6.47], [8.09, 10.93, 0.88], [1.94, 3.31, 10.31], [4.38, 1.42, 8.22], [5.29, 0.12, 0.82], [4.32, 2.58, 0.74], [4.42, 1.4, 3.34], [8.56, 4.71, 9.01], [6.69, 8.84, 10.64], [6.42, 4.04, 10.56], [3.83, 3.18, 6.15]], "Si": [[3.4, 6.55, 8.92], [2.14, 10.32, 5.73], [10.31, 6.9, 3.02], [6.66, 5.07, 0.85], [0.91, 10.41, 10.5], [8.37, 1.45, 1.5], [5.76, 8.4, 3.41], [9.56, 0.29, 5.99], [4.92, 2.46, 7.09], [7.65, 9.64, 7.68]]}}, "density": {"method": "The volume that VASP's r²SCAN+rVV10 gave after the learned potential's quench.", "known_error": "It was 4% from the measured density (root mean square) in 45 oxide glasses and dense films.", "g_per_cm3": 2.97}, "thermal_conductivity": {"method": "Calculated by the harmonic theory of Allen and Feldman, in r²SCAN+rVV10 without spin, by our plane-wave PAW DFT code. That relaxed the cell's atoms again at its volume, to 0.003 eV/Å, and found its force constants by perturbation theory, at 500 eV and Γ. They were interpolated to 4×4×4 wavevectors, with the long-ranged forces of the Born charges. A mode's diffusivity sums its couplings to the others by the heat flux, and we gave that sum's delta function a Gaussian's standard deviation of 1.2 meV, which is four spacings of the lower half of the modes. The modes have Bose–Einstein statistics, and the structure is frozen at every temperature. Anharmonicity, the long free paths of sound waves, any electrons' heat and a film's interfaces are left out.", "known_error": "It usually reads low, and it failed its check on films. For about 55 bulk oxide glasses at room temperature, it gave a median 0.8 of the measured value, and 0.65 to 1.1 for eight in ten. About a quarter of those were measured as diffusivities, which we multiplied by our own heat capacities. For 19 oxide and nitride films the median was 0.8 too, but that range was 0.5 to 1.6, and it predicted the changes between one laboratory's films no better than assuming none. In–Zn and In–Ga–Zn oxides read 0.45 to 0.75, and no oxide of Hf or Zr could be checked. Other temperatures are nearly unchecked, and the cold values can be much lower still, as Si₃N₄'s was at 100 K.", "at_300_k_w_per_m_k": 0.955, "along_x_y_and_z_at_300_k_w_per_m_k": [0.951, 0.965, 0.949], "by_temperature_w_per_m_k": {"100 K": 0.489, "150 K": 0.682, "200 K": 0.808, "250 K": 0.894, "300 K": 0.955, "400 K": 1.03, "500 K": 1.08, "600 K": 1.1}}, "dielectric_response": {"method": "Perturbation theory in r²SCAN+rVV10 by our DFT code, on a shifted 2×2×2 mesh, with the ions' part from the harmonic modes at Γ. One soft mode can dominate that part in a cell.", "known_error": "These weren't themselves checked against measurements. In 356 oxide cells both constants were a median 2% above those of a method in VASP, whose static constant erred by about 25% against measured oxides. That one was 1.6 to 1.8 times too high for five of nine films with much La or Zr, and only 0.4 to 0.6 of the four highest measured constants, those of Nb₂O₅, SrTa₂O₆, LaLuO₃ and a bismuth borate.", "electronic_dielectric_constant": 2.81, "static_dielectric_constant": 10.1, "mean_born_charges_e": {"Al": 2.61, "Ca": 2.37, "O": -1.84, "Si": 3.0}}, "run_times": ["r²SCAN+rVV10 relaxation, perturbation theory with a field and Allen–Feldman sums in our DFT code (104 atoms): 451 s on 16 vCPUs (AMD EPYC)."]}